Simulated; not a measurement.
{"formula": "Nb2Co2AlSb", "space_group": "I-42d", "property": "relaxed structure and formation energy", "method": {"name": "r²SCAN", "program": "dft", "known_error": "On alloys and other crystals with few anions or none in our tests, it missed measured formation enthalpies by 0.05 eV per atom and volumes by 1.5% on average. Its competing phases and elements may have used one too. Put on one zero, their energies agreed within 0.13 meV per atom in nine of ten, but about one magnetic run in fifty ended in another state."}, "notes": ["A learned potential took the relaxation's first steps, and DFT finished it. No distortion of lower symmetry was looked for, except any that an order of spins or orbitals brings, so the crystal may be unstable against one.", "The values with spin–orbit coupling rest on a further run, with no atom moved. All the others leave it out.", "The hull is built from a list of measured and predicted phases of these elements, in the same method. Most of those were relaxed by a learned potential and then loosely by DFT, which in a few left the potential's cell as it was.", "In our tests the cohesive energies of 22 transition metals missed by 0.4 eV per atom on average, and a compound carries its elements' errors in proportion.", "Our list of phases has no other structure of this formula, so none was compared.", "r²SCAN puts the magnetic metals Cr, Fe and Co too low in energy beside many of their compounds, so one that has been made can seem unstable, most of all where that element is among its competing phases. In our tests, the formation energies of CoSb, Co₂P, Zr₂Co, HfCo₂, FeGe, FeSi and Cr₃Si lay about 0.1 to 0.2 eV per atom above measured ones, but those of Pt's alloys with Cr or Fe (CrPt₃, FePt, FePt₃ and Fe₃Pt) lay about as far below.", "In an intermetallic compound, boride, carbide or silicide of a transition metal, the gap in r²SCAN can be too wide as well as too narrow."], "structure": {"cell": {"a": 5.827, "c": 11.654}, "sites": [["Nb", "8c", 0, 0, 0.2434], ["Co", "8d", 0.2448, 0.25, 0.125], ["Al", "4a", 0, 0, 0], ["Sb", "4b", 0, 0, 0.5]], "relaxed_in": "r²SCAN", "before_relaxation": {"source": "a calculated one from the Open Quantum Materials Database", "space_group": "I-42d", "cell": {"a": 5.859, "c": 11.713}, "sites": [["Nb", "8c", 0, 0, 0.2437], ["Co", "8d", 0.2455, 0.25, 0.125], ["Al", "4a", 0, 0, 0], ["Sb", "4b", 0, 0, 0.5]]}}, "values": {"formation_energy_eV_per_atom": -0.387, "energy_above_hull_meV_per_atom": 40, "cohesive_energy_eV_per_atom": 5.13, "band_gap_eV": 0.84, "gap_is_direct": true, "least_direct_gap_eV": 0.84, "density_g_per_cm3": 7.59, "volume_Å3_per_atom": 16.49, "magnetic_order": "none", "formation_energy_with_spin_orbit_eV_per_atom": -0.386, "band_gap_with_spin_orbit_eV": 0.83, "least_direct_gap_with_spin_orbit_eV": 0.83, "dimensions_of_bonding": 3, "is_polar": false, "nearest_neighbours_Å": {"Nb–Co": 2.46, "Co–Al": 2.51, "Co–Sb": 2.54}, "neighbours": {"Nb": "4 Co (2 at 2.46 and 2 at 2.59 Å), 3 Al (1 at 2.84 and 2 at 2.91 Å) and 3 Sb (2 at 2.91 and 1 at 2.99 Å)", "Co": "4 Nb (2 at 2.46 and 2 at 2.59 Å), 2 Al at 2.51 Å and 2 Sb at 2.54 Å", "Al": "4 Co at 2.51 Å and 6 Nb (2 at 2.84 and 4 at 2.91 Å)", "Sb": "4 Co at 2.54 Å and 6 Nb (4 at 2.91 and 2 at 2.99 Å)"}, "lowest_mixture_of_other_formulas": [{"formula": "Co2NbAl", "space_group": "Fm-3m", "share_of_atoms": 0.552, "formation_energy_eV_per_atom": -0.458, "structure_is_from": "the Materials Project"}, {"formula": "Nb5Sb4", "space_group": "I4/m", "share_of_atoms": 0.31, "formation_energy_eV_per_atom": -0.367, "structure_is_from": "the Materials Project"}, {"formula": "Nb4Co5Sb5", "space_group": "I-4", "share_of_atoms": 0.081, "formation_energy_eV_per_atom": -0.366, "structure_is_from": "OQMD"}, {"formula": "CoAl", "space_group": "Pm-3m", "share_of_atoms": 0.058, "formation_energy_eV_per_atom": -0.537, "structure_is_from": "the Materials Project"}], "energy_above_that_mixture_meV_per_atom": 40}, "notes_on_the_results": {"notes": ["The formation energy is relative to bcc Nb, ferromagnetic fcc Co (lower in r²SCAN than its usual form), fcc Al and rhombohedral Sb.", "No moments survive from a start with parallel spins.", "The band gap is direct, at Γ. The conduction bands are as low at the zone-boundary point k = (0, 0, 1), to within 0.01 eV. Here k is in the reciprocal axes of the conventional cell."]}, "run_times": {"relaxation_and_ground_state": ["The learned potential PET-OMat, first guess at the structure, which DFT may not use (12 atoms): 8 s on 4 vCPUs (AMD EPYC).", "r²SCAN single point, 4 runs (12 atoms): from 13 s (75 k-points) to 24 s (256 k-points) on 4 vCPUs (AMD EPYC), summing to 76 s.", "r²SCAN relaxation (12 atoms, 5×5×5 k-mesh, 5 steps): 19 s on 4 vCPUs (AMD EPYC).", "r²SCAN single point with band energies, 2 runs (12 atoms, 147 k-points): 18 s (bands at 6 k-points) and 28 s (bands at 70 k-points) on 4 vCPUs (AMD EPYC).", "r²SCAN+SOC single point with band energies (12 atoms, 75 k-points, bands at 9 k-points): 14 s on 16 vCPUs (AMD EPYC).", "Together these used 14 vCPU-minutes."]}}